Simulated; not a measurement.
{"material": "amorphous SiO₂/largely crystalline HfO₂ with an oxide layer of 50% La and 50% Zr", "family": "dipole layers between amorphous silica and largely crystalline hafnia", "design": {"dopant": "Zr", "codopant": "La", "share": 50}, "added_cations_1e14_per_cm2": {"La": 3.63, "Zr": 3.63}, "method": "Learned potentials made this structure. NEP89 quenched the two films, and PET-MAD relaxed them, and then, with every mass set to 25 u, melted the middle of the stack at 5000 K, held it at 3200 K for 4.5 ps, cooled it to 1400 K in 9 ps and then to 100 K, and relaxed it. r²SCAN at 500 eV (PAW, Γ point, dipole correction) then relaxed it for up to 12 steps, towards 0.12 eV/Å. Atoms tagged 0 stayed where the potentials put them, and those tagged 2 moved as one body. The undoped stacks' and crystalline oxides' values were calculated beforehand in the DFT code, with the same PAW files. A threshold shift is the vacuum step of a blank, which is the same stack with a layer of HfO₂, less this stack's.", "check_against_measurements": "This method missed its check: for six elements, differences between mean shifts were 0.32 V off, where 0.25 was allowed and predicting no change gives 0.44. That supports a large change's direction, and not its size. The other quantities are unchecked. No measured shift was compared for Zr.", "limits": "There is no silicon channel, gate metal or fixed charge, and the layer was put at the interface by hand. The potentials have no explicit long-range electrostatics. PET-MAD's energies favour large dipoles more than r²SCAN's do, so it probably exaggerates differences between layers. The slab's free faces can set its gap. The melt's height is fixed by an assumed volume for each oxide, which the added thickness mostly repeats.", "note": "This is one small glass. Its step scatters from glass to glass by 0.6 to 1.2 V, depending on the layer, so only the mean of many is a prediction. A state's shares are as the DFT code divides it among the atoms, and another division would give other shares.", "zero_of_the_shifts": "The blank only adds HfO₂ to HfO₂, which should shift nothing, yet its vacuum step lies 0.26 ± 0.05 V from that of the stack with no layer, for an unknown cause. So the zero of these shifts is unsure by about that much, and those from the blank were mostly more negative than the measured ones.", "threshold_shift_of_all_cells_V": {"mean": -0.437, "standard_error": 0.067, "cells": 128, "mean_from_the_stack_with_no_layer": -0.173}, "r2SCAN": {"vacuum_step_hafnia_less_silica_eV": -1.404, "slab_gap_eV": 4.329, "highest_filled_state_shares": {"O": 0.94, "Si": 0.04, "Hf": 0.0, "La": 0.02, "Zr": 0.0}, "lowest_empty_state_shares": {"O": 0.39, "Si": 0.02, "Hf": 0.29, "La": 0.06, "Zr": 0.23}, "threshold_shift_V": 0.438, "largest_force_left_eV_per_angstrom": 0.077, "dopants": {"La": {"effective_coordination_number": 5.94, "oxygen_bond_angstrom": 2.454, "share_of_its_oxygens_on_Si": 0.35, "share_of_its_oxygens_on_Hf": 0.74}, "Zr": {"effective_coordination_number": 5.39, "oxygen_bond_angstrom": 2.096, "share_of_its_oxygens_on_Si": 0.38, "share_of_its_oxygens_on_Hf": 0.62}}, "Si_O_Si_bridges": 40, "oxygens_on_one_Si": 16, "O_O_bonds": 0}, "HSE06_on_that_structure": {"vacuum_step_hafnia_less_silica_eV": -1.513, "slab_gap_eV": 5.441}, "structure_from_the_learned_potentials": {"cell_angstrom": [10.5, 10.5, 29.0], "elements": "O Si Si Si O O O Si O O O O O O O Si O O Si Si O O Si O O Si O O Si O Si O Si O Si O O O Si O O O O O Si Si O O O Si O O O O Si O O Si O O O O O Si O Si O Si Si Si O O O O Hf O O O Hf Hf O Hf O Hf Hf O O Hf O O O O Hf O O O O Hf Hf O O O Hf O O Hf O O O O Hf O Hf Hf O O Hf Hf Hf O O O O O O O O O Hf O O Hf Hf Hf Hf O O O O Hf O O O O La O Zr O La O O Zr O O O O O Zr La La O Zr O O O O", "tags": "0001010110010101001110110111000101111000000100001001010101111010110001011212121111122222121211121222222211212221121212112122121111212212112221111111111111111111111111", "positions_angstrom": [[7.743, 0.365, 5.408], [9.655, 6.299, 8.027], [7.18, 1.645, 6.283], [8.04, 6.959, 10.791], [1.966, 5.513, 5.61], [2.55, 3.826, 9.496], [10.245, 7.582, 7.242], [3.007, 9.832, 10.014], [1.595, 10.313, 10.722], [6.762, 8.245, 5.214], [7.498, 1.3, 7.861], [9.715, 10.427, 9.819], [8.402, 5.485, 7.376], [7.609, 6.198, 14.379], [0.429, 5.288, 7.949], [8.594, 9.9, 10.854], [3.124, 0.401, 6.635], [3.268, 7.054, 7.373], [3.672, 6.845, 13.813], [1.652, 3.391, 10.758], [4.345, 6.785, 12.288], [9.973, 4.476, 5.657], [4.816, 7.269, 10.814], [2.788, 5.57, 14.181], [5.882, 6.712, 7.201], [0.163, 3.783, 17.248], [6.457, 7.364, 10.696], [7.223, 10.085, 9.988], [1.796, 0.036, 7.505], [5.55, 1.588, 6.084], [4.544, 6.226, 7.959], [3.924, 8.606, 10.511], [3.195, 3.532, 8.051], [8.967, 6.685, 9.475], [9.902, 0.355, 13.333], [8.764, 0.32, 12.176], [3.404, 0.101, 12.677], [1.057, 1.199, 8.399], [6.973, 10.341, 8.41], [4.412, 6.795, 5.074], [4.245, 4.676, 7.577], [9.366, 8.758, 5.223], [4.045, 2.17, 8.16], [1.036, 4.562, 11.609], [7.913, 9.271, 5.803], [8.308, 4.665, 5.979], [7.144, 5.593, 5.176], [2.264, 9.379, 8.55], [4.924, 2.083, 12.814], [2.872, 6.86, 5.795], [5.365, 10.351, 8.052], [4.52, 6.28, 9.568], [7.734, 9.245, 7.452], [3.944, 0.69, 10.332], [6.051, 6.814, 5.589], [0.451, 2.284, 10.527], [7.751, 3.126, 5.953], [8.457, 5.192, 13.351], [3.858, 0.334, 15.277], [1.097, 0.078, 15.722], [7.571, 4.248, 16.591], [1.903, 3.441, 7.039], [8.126, 5.695, 11.821], [0.908, 4.65, 6.516], [10.408, 9.28, 13.656], [3.808, 1.403, 11.824], [0.64, 10.018, 6.534], [0.274, 8.526, 6.042], [4.538, 0.976, 7.202], [0.567, 0.81, 9.905], [1.712, 7.989, 5.405], [8.695, 8.353, 11.407], [8.146, 9.045, 15.154], [2.204, 5.809, 22.104], [10.309, 2.403, 19.856], [10.177, 2.314, 21.898], [6.763, 7.463, 16.66], [2.204, 9.31, 22.107], [4.886, 2.255, 19.697], [7.516, 4.165, 18.746], [9.241, 0.955, 14.677], [10.217, 5.611, 19.828], [1.417, 2.888, 17.82], [3.67, 9.308, 23.504], [6.334, 0.565, 22.403], [7.45, 2.316, 22.105], [4.922, 5.814, 21.92], [6.334, 7.563, 22.403], [3.5, 5.817, 17.705], [4.965, 0.562, 23.877], [4.321, 2.202, 17.659], [7.78, 4.065, 23.921], [10.243, 9.542, 19.798], [6.087, 4.13, 20.282], [4.934, 7.027, 14.872], [7.447, 9.315, 22.108], [8.587, 9.019, 18.736], [3.67, 2.308, 23.505], [8.927, 2.314, 23.485], [10.219, 7.564, 23.852], [7.779, 0.566, 23.92], [10.175, 5.813, 21.897], [3.669, 5.808, 23.502], [4.922, 9.314, 21.921], [0.512, 7.546, 20.027], [9.371, 7.654, 14.437], [2.522, 7.558, 23.921], [8.904, 3.992, 20.234], [2.522, 4.059, 23.92], [4.965, 7.56, 23.878], [1.09, 0.559, 22.385], [10.287, 3.574, 15.713], [4.553, 5.752, 19.669], [1.09, 4.058, 22.383], [6.102, 0.482, 20.314], [2.522, 0.558, 23.925], [7.446, 0.433, 18.753], [8.927, 5.812, 23.485], [4.656, 2.204, 14.795], [3.667, 0.572, 19.657], [10.22, 4.06, 23.853], [0.953, 4.053, 20.296], [10.218, 0.563, 23.853], [4.965, 4.062, 23.879], [3.604, 9.094, 17.7], [4.923, 2.315, 21.922], [0.946, 0.674, 20.239], [2.778, 8.2, 14.069], [4.545, 9.265, 19.65], [3.478, 7.496, 19.8], [2.205, 2.307, 22.107], [6.231, 5.683, 15.892], [1.089, 7.56, 22.383], [8.926, 9.313, 23.485], [7.199, 7.559, 18.556], [7.449, 5.814, 22.106], [9.409, 3.074, 18.048], [3.689, 3.934, 19.426], [7.78, 7.563, 23.919], [6.334, 4.064, 22.403], [10.175, 9.313, 21.898], [2.776, 2.848, 15.437], [8.99, 0.768, 19.937], [6.047, 7.573, 20.187], [1.938, 7.487, 17.698], [6.04, 5.635, 18.21], [8.221, 2.546, 15.56], [8.527, 6.113, 18.881], [5.689, 9.304, 15.733], [6.453, 1.591, 15.389], [0.814, 1.073, 13.139], [2.122, 10.082, 14.02], [8.496, 0.801, 17.054], [4.951, 4.128, 15.722], [9.948, 5.795, 13.688], [0.455, 5.294, 17.836], [10.375, 7.857, 16.055], [3.368, 3.881, 17.172], [2.525, 0.665, 17.466], [1.263, 3.949, 13.765], [2.71, 2.61, 11.773], [9.775, 9.941, 16.268], [0.589, 9.641, 18.011], [8.215, 3.664, 13.786], [6.088, 9.467, 18.193], [6.702, 2.305, 18.596]]}, "structure_after_r2SCAN": {"cell_angstrom": [10.5, 10.5, 29.0], "elements": "O Si Si Si O O O Si O O O O O O O Si O O Si Si O O Si O O Si O O Si O Si O Si O Si O O O Si O O O O O Si Si O O O Si O O O O Si O O Si O O O O O Si O Si O Si Si Si O O O O Hf O O O Hf Hf O Hf O Hf Hf O O Hf O O O O Hf O O O O Hf Hf O O O Hf O O Hf O O O O Hf O Hf Hf O O Hf Hf Hf O O O O O O O O O Hf O O Hf Hf Hf Hf O O O O Hf O O O O La O Zr O La O O Zr O O O O O Zr La La O Zr O O O O", "tags": "0001010110010101001110110111000101111000000100001001010101111010110001011212121111122222121211121222222211212221121212112122121111212212112221111111111111111111111111", "positions_angstrom": [[7.743, 0.365, 5.408], [9.655, 6.299, 8.027], [7.18, 1.645, 6.283], [8.051, 7.013, 10.774], [1.966, 5.513, 5.61], [2.541, 3.84, 9.486], [10.245, 7.582, 7.242], [3.016, 9.873, 10.004], [1.604, 10.334, 10.72], [6.762, 8.245, 5.214], [7.498, 1.3, 7.861], [9.727, 10.431, 9.805], [8.402, 5.485, 7.376], [7.634, 6.312, 14.357], [0.429, 5.288, 7.949], [8.602, 9.941, 10.846], [3.124, 0.401, 6.635], [3.268, 7.054, 7.373], [3.709, 6.958, 13.789], [1.628, 3.409, 10.738], [4.374, 6.875, 12.269], [9.973, 4.476, 5.657], [4.838, 7.325, 10.784], [2.833, 5.675, 14.145], [5.882, 6.712, 7.201], [0.205, 3.966, 17.219], [6.473, 7.422, 10.655], [7.226, 10.114, 9.989], [1.796, 0.036, 7.505], [5.55, 1.588, 6.084], [4.544, 6.226, 7.959], [3.967, 8.665, 10.474], [3.195, 3.532, 8.051], [8.98, 6.72, 9.464], [9.931, 0.46, 13.293], [8.777, 0.39, 12.15], [3.474, 0.154, 12.637], [1.057, 1.199, 8.399], [6.973, 10.341, 8.41], [4.412, 6.795, 5.074], [4.245, 4.676, 7.577], [9.366, 8.758, 5.223], [4.045, 2.17, 8.16], [1.003, 4.59, 11.571], [7.913, 9.271, 5.803], [8.308, 4.665, 5.979], [7.144, 5.593, 5.176], [2.264, 9.379, 8.55], [4.928, 2.2, 12.774], [2.872, 6.86, 5.795], [5.365, 10.351, 8.052], [4.526, 6.307, 9.566], [7.734, 9.245, 7.452], [3.933, 0.748, 10.299], [6.051, 6.814, 5.589], [0.435, 2.301, 10.505], [7.751, 3.126, 5.953], [8.482, 5.306, 13.334], [3.897, 0.487, 15.216], [1.153, 0.213, 15.671], [7.608, 4.402, 16.551], [1.903, 3.441, 7.039], [8.124, 5.759, 11.804], [0.908, 4.65, 6.516], [10.426, 9.395, 13.652], [3.825, 1.475, 11.792], [0.64, 10.018, 6.534], [0.274, 8.526, 6.042], [4.538, 0.976, 7.202], [0.571, 0.822, 9.901], [1.712, 7.989, 5.405], [8.7, 8.401, 11.405], [8.186, 9.204, 15.113], [2.262, 6.015, 22.062], [10.376, 2.595, 19.816], [10.235, 2.52, 21.856], [6.831, 7.622, 16.606], [2.263, 9.516, 22.065], [4.945, 2.44, 19.647], [7.572, 4.358, 18.716], [9.292, 1.106, 14.629], [10.258, 5.806, 19.789], [1.456, 3.068, 17.797], [3.728, 9.514, 23.462], [6.393, 0.771, 22.36], [7.508, 2.522, 22.063], [4.98, 6.02, 21.878], [6.393, 7.769, 22.361], [3.558, 5.998, 17.653], [5.023, 0.768, 23.835], [4.364, 2.381, 17.627], [7.839, 4.271, 23.879], [10.297, 9.741, 19.755], [6.143, 4.337, 20.244], [4.977, 7.157, 14.832], [7.505, 9.521, 22.066], [8.631, 9.202, 18.733], [3.728, 2.514, 23.462], [8.985, 2.519, 23.443], [10.278, 7.77, 23.81], [7.837, 0.772, 23.878], [10.234, 6.018, 21.855], [3.727, 6.014, 23.46], [4.98, 9.52, 21.879], [0.564, 7.742, 19.981], [9.391, 7.769, 14.428], [2.58, 7.764, 23.879], [8.956, 4.192, 20.208], [2.58, 4.264, 23.878], [5.024, 7.766, 23.836], [1.149, 0.764, 22.343], [10.322, 3.746, 15.688], [4.612, 5.94, 19.631], [1.148, 4.264, 22.341], [6.173, 0.67, 20.271], [2.58, 0.764, 23.883], [7.509, 0.618, 18.718], [8.985, 6.018, 23.443], [4.682, 2.353, 14.756], [3.741, 0.754, 19.626], [10.279, 4.266, 23.811], [1.002, 4.256, 20.258], [10.276, 0.769, 23.811], [5.024, 4.268, 23.837], [3.654, 9.272, 17.681], [4.981, 2.521, 21.88], [1.01, 0.871, 20.19], [2.808, 8.304, 14.058], [4.607, 9.444, 19.602], [3.535, 7.679, 19.778], [2.263, 2.513, 22.065], [6.26, 5.837, 15.882], [1.148, 7.765, 22.341], [8.984, 9.519, 23.443], [7.254, 7.746, 18.504], [7.507, 6.02, 22.064], [9.451, 3.278, 18.03], [3.754, 4.122, 19.385], [7.838, 7.769, 23.877], [6.393, 4.27, 22.361], [10.234, 9.519, 21.856], [2.81, 2.975, 15.421], [9.053, 0.968, 19.889], [6.104, 7.765, 20.142], [1.98, 7.662, 17.677], [6.093, 5.822, 18.164], [8.25, 2.684, 15.546], [8.578, 6.303, 18.832], [5.745, 9.465, 15.675], [6.482, 1.742, 15.354], [0.857, 1.152, 13.082], [2.165, 10.191, 13.982], [8.571, 0.977, 17.019], [4.989, 4.27, 15.694], [9.968, 5.927, 13.654], [0.51, 5.476, 17.796], [10.392, 8.001, 16.042], [3.411, 4.052, 17.135], [2.563, 0.837, 17.433], [1.279, 4.064, 13.741], [2.698, 2.653, 11.752], [9.823, 10.095, 16.208], [0.633, 9.822, 17.969], [8.261, 3.777, 13.768], [6.153, 9.647, 18.137], [6.758, 2.491, 18.559]]}, "run_times": ["melt and quench of 2 cells with the learned potential PET-MAD, 64 runs (166 atoms): 2,901 to 5,282 s each on 4 vCPUs (AMD EPYC, Intel Xeon).", "r²SCAN relaxation, 128 runs (166 atoms): 140 to 1,942 s each on 16 vCPUs (AMD EPYC, Intel Xeon).", "HSE06 single point, 4 runs (166 atoms): 425 to 568 s each on 16 vCPUs (AMD EPYC)."]}